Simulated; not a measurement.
{"formula": "LaPuN3", "space_group": "P-1", "property": "refractive index and optical absorption", "method": {"name": "r²SCAN by independent particles, moved to HSE06's gap, without excitons, local fields, phonons or spin–orbit coupling", "program": "dft", "known_error": "We have no test on magnets, and in our tests on 54 other crystals with direct gaps over 1.2 eV, it missed the refractive index measured below the gap by 3% on average."}, "notes": ["Spin–orbit coupling, which is left out, splits a partly filled f shell, and may change the gap and this spectrum markedly.", "The onsets share the error of HSE06's gap. We have no test on such magnets, and in our tests on four magnetic dioxides of actinides HSE06 missed the measured gap by 0.3 eV on average.", "The remaining notes are on the crystal's structure and ground state.", "A partly filled 5f shell has several states in r²SCAN, and a calculation can end in one that is up to 0.1 eV per atom above the lowest, with another gap and another ranking of the magnetic orders. An order of the 5f electrons can distort a crystal far more here than it really does: in our tests it strained a cubic one by 3.5%.", "r²SCAN puts the filled 5f levels of plutonium too high and the empty ones too low, so the real gap may be much wider than r²SCAN's.", "r²SCAN can choose the wrong magnetic order, or give one to a crystal that really has none."], "caution": "Some of these results are doubtful; see the notes after them.", "values": {"refractive_index_at_long_wavelengths": 3.06, "electronic_permittivity": 9.35, "refractive_index_at_589_nm": 3.7, "refractive_index_at_589_nm_by_polarisation": {"at 53° from c": 3.18, "at 16° from a": 3.49, "at 54° from c": 4.34}, "birefringence_at_long_wavelengths": 0.456, "birefringence_at_589_nm": 1.154, "abbe_number": null, "onset_of_direct_absorption_at_1_per_μm_eV": 1.73, "onset_above_band_gap_eV": 0.18, "onset_of_direct_absorption_at_10_per_μm_eV": 2.1, "direct_absorption_at_589_nm_per_μm": 10, "efficiency_of_an_ideal_solar_cell_0.5_μm_thick_by_direct_absorption_percent": 24.9}, "structure": {"cell": {"a": 5.764, "b": 5.943, "c": 6.025, "alpha": 60.92, "beta": 61.43, "gamma": 61.23}, "sites": [["La", "2i", 0.2386, 0.2349, 0.2733], ["Pu", "1a", 0, 0, 0], ["Pu", "1h", 0.5, 0.5, 0.5], ["N", "2i", 0.205, 0.3438, 0.6746], ["N", "2i", 0.2146, 0.8171, 0.679], ["N", "2i", 0.3152, 0.7944, 0.1286]], "relaxed_in": "r²SCAN", "starting_structure": "a calculated one from the Alexandria database"}, "ground_state": {"method": "r²SCAN", "program": "dft", "energy_above_hull_meV_per_atom": 16, "magnetic_order": "ferromagnetic"}, "notes_on_the_results": {"notes": ["Every transition is moved up by 1.07 eV, which makes the least direct gap 1.68 eV, as in HSE06. The band gap in HSE06 is 1.55 eV, and without phonons nothing is absorbed between the two.", "The transition across r²SCAN's least direct gap, at Γ, is forbidden or nearly so: its Kane energy 2|p|²/m is under 0.01 eV. The first transition at that point whose mean Kane energy is 1 eV or more lies 2.63 eV higher.", "Some polarisation reaches 1 per μm at 1.72 eV, and at 1.82 eV all of them do, a spread of 0.10 eV. The first polarisation lies at 24° from a and the last at 60° from b, 87° apart.", "Up to 9 eV, the mean ε₂, smoothed by 0.1 eV, has peaks of 5.9 at 2.3 eV and 9.5 at 6.6 eV.", "Light of 589 nm lies above the direct gap, so the index there is the real part of a complex one, which we haven't tested and which can change fast with the wavelength. The mean index doesn't rise from 656 nm to 486, where it is 3.62 and 3.14, so it has no Abbe number.", "Sunlight (AM1.5G) offers 27.3 mA/cm² above the band gap of 1.55 eV, of which a film 500 nm thick on a mirror, with no reflection at its front, absorbs 21.7 by direct transitions. With only the radiative loss of a perfect absorber with that gap, a film's efficiency would be 24.9%. That is as uncertain as the absorption near the edge.", "The shift exceeds the gap that it corrects, so the strength of the absorption near the edge is uncertain. Where that absorption is strong, the index is uncertain too, even at long wavelengths. In a magnet one shift for all transitions is crude, and those within an ion's own shell, which colour many such crystals, are missing. With Pu, spin–orbit coupling could lower the edge by anything from almost nothing to about 1.2 eV, and no value from this spectrum is corrected for that. If p, d or f levels of Pu form a band edge, spin–orbit coupling mixes them, which can brighten a weak or forbidden transition, though not one that parity forbids, and can shrink the spread between polarisations. r²SCAN misplaces the f levels of La and Pu, so the transitions from or to them are unreliable.", "The remaining notes are on the crystal's structure and ground state.", "The crystal's relaxation began in space group C2/m with 10 atoms in the primitive cell, and didn't keep that symmetry.", "Another structure of this formula, one built by analogy with a form of YReN₃, in space group P2_1/c, lies 8 meV per atom below the crystal.", "The ground state's moments on plutonium are the spins alone, without the orbital moments that spin–orbit coupling brings. The real moments on plutonium, and their order, may be quite different, or they may vanish.", "The gap depends on the magnetic order: on the k-points of the final runs in r²SCAN, an order with opposed spins at +3.6 meV per Pu has a gap about 0.4 eV wider than the given order's."]}, "run_times": {"this_property": ["HSE06 single point with band energies, 2 runs (10 atoms, 60 k-points, bands at 10 k-points, spin-polarised): 4.1 to 23 min each on 16 vCPUs.", "PBEsol+U single point, 2 runs (10 atoms, 3×3×3 k-mesh, spin-polarised): 17 s to 3.2 min each on 4 vCPUs (Intel Xeon).", "PBEsol+U search for the lowest filling of the orbitals (10 atoms, 3×3×3 k-mesh, spin-polarised, light settings): 70 s on 4 vCPUs (Intel Xeon 6975P-C).", "r²SCAN single point with independent-particle optics, 2 runs (10 atoms, 294 k-points, spin-polarised): 89 s (1 k-point for the optics, 62 empty bands) and 5.3 min (80 empty bands, k·p interpolation between the k-points) on 16 vCPUs (Intel Xeon).", "Together these used 9.4 vCPU-hours."]}}